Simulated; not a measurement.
{"formula": "VRhPt", "space_group": "Cmcm", "property": "electric field gradients and quadrupole couplings", "method": {"name": "r²SCAN", "program": "dft", "known_error": "These runs use's own PAW data, which differ from the ground state's."}, "notes": ["The gradients are for atoms at rest. Vzz is the tensor's principal value of largest size. A coupling is the size of eQVzz/h, for the isotope's tabulated quadrupole moment Q (Stone, IAEA, INDC(NDS)-0833, 2021).", "Spin–orbit coupling is left out, which can move the gradients at and beside Pt. In our tests it moved some heavy elements' by next to nothing, and Bi's in Bi₂Se₃ by over half.", "We haven't compared a gradient at Pt with measurement, so the known error doesn't cover it."], "caution": "Some of these results are doubtful; see the notes after them.", "structure": {"cell": {"a": 2.721, "b": 14.013, "c": 4.368}, "sites": [["V", "4c", 0, 0.1142, 0.25], ["Rh", "4c", 0, 0.7702, 0.25], ["Pt", "4c", 0, 0.4431, 0.25]], "relaxed_in": "r²SCAN", "starting_structure": "a calculated one from the Alexandria database"}, "values": {"sites": {"V": {"Vzz_1e21_V_per_m2": 0.4, "asymmetry": 0.04, "isotope": "51V", "quadrupole_coupling_size_MHz": 0.507, "highest_NQR_line_MHz": 0.109}, "Rh": {"Vzz_1e21_V_per_m2": -1.71, "asymmetry": 0.34}, "Pt": {"Vzz_1e21_V_per_m2": -6.61, "asymmetry": 0.35, "Vzz_axis": "along c"}}}, "ground_state": {"method": "r²SCAN", "program": "dft", "energy_above_hull_meV_per_atom": 14, "magnetic_order": "none"}, "notes_on_the_results": {"notes": ["By Löwdin's projections in the DFT code, Pt's d orbitals hold 8.88 electrons, and dxy + dx²−y² − (dxz + dyz)/2 − dz² is +0.01, with z along the axis of Vzz. These counts move charge from anions to cations, so they compare only between sites with like neighbours, and to about 0.03 electron. A positive imbalance makes Vzz more positive, but uneven p orbitals, which aren't counted, often outweigh it.", "The gradient at Pt is what is left of large parts that cancel.", "At V and Rh, a coarser mesh of k-points may change the gradient by up to a quarter, or by 0.04 × 10²¹ V/m² where it is small."]}, "run_times": {"this_property": ["r²SCAN single point with electric field gradients (6 atoms, 4,800 k-points): 74 s on 4 vCPUs (Intel Xeon).", "r²SCAN single point with electric field gradients on a coarser k-mesh as a check (6 atoms, 2,250 k-points): 24 s on 4 vCPUs (Intel Xeon).", "r²SCAN single point (6 atoms, 1,080 k-points): 22 s on 4 vCPUs (AMD EPYC).", "Together these used 8.0 vCPU-minutes."]}}